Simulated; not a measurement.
{"step": "SiFI* → SiI* + F*", "face": "NiSi₂(111)", "about": "Part of a network of reactions for the thermal atomic layer deposition of NiSi2 on itself. The slab was cut from the crystal at rev-vdW-DF2's lattice (a = 5.437 Å), and is 10.9 Å thick, with its lowest 50% of atoms held and Si outermost. In rev-vdW-DF2 it had the lowest surface energy of 18 endings of 9 low-index faces that aren't polar, each in its smallest cell, at chemical potentials midway between those of the film's equilibria with its two neighbouring solids. In rev-vdW-DF2's tests of this slab with Cl, CO and an adatom, a finer k-mesh than the energies' moved an energy of adsorption by up to 0.02 eV (2.5%), a wider cell (where the site was the same) by 0.009 eV (1.1%), and more held layers by 0.01 eV (1.2%), where the percentages are of those energies' mean size.", "method": "Plane-wave PAW DFT in our DFT code. rev-vdW-DF2 made the structures and vibrations, from starts that learned potentials proposed, and r²SCAN+rVV10, optB88-vdW and RPBE are single points on those structures. optB88-vdW is close kin to rev-vdW-DF2, so their agreement shows little, and RPBE has no dispersion, so it binds large fragments too weakly. A star marks what is adsorbed. Each fragment is alone in its cell on a clean face, where a film that grows is crowded and rough. Energies are electronic, with no zero-point energy unless they say so. The slab is Ni36Si72, with its lowest 54 atoms held, in a cell of 1.15 nm² by 27.5 Å, with a dipole correction. Its k-mesh is 2×2 shifted for structures and 3×3 shifted for energies, which are extrapolated from a Gaussian smearing of 0.2 eV. Each energy had a search for lower electronic states. rev-vdW-DF2's also tested for a magnet, and the other methods have spin only where it found one. Wavenumbers are with the slab held still, so by the reduced mass the stretch of a bond to one of its atoms is too low, by up to about half where that atom is much the lighter. Reactants and products are each at their lowest found, and apart, from runs that aren't among those timed here. Atoms count as bonded within 1.22 times the sum of their covalent radii plus 0.1 Å, and hollows of different stacking aren't told apart.", "search": "The learned potential PET-MAD began 18 scans and 40 guesses with the bonds half made, and refined the lowest, which it also tried at 24 other places. Another learned potential climbed from 32 copies of the lowest tops. DFT tried 1 of the lowest paths, and a lower one may exist. Moves between sites and conformers are taken to be faster than the step. One calculator jumped between all these structures, which is the likely cause of any warning on its trajectory's energy.", "known_errors": ["Against 15 barriers of small molecules on Ru, Rh, Ir and NiAl, derived from measurements (three are those of functionals that match molecular beams, one of them RPBE), the mean absolute error was 0.41 eV (46% of the mean size) in rev-vdW-DF2, 0.50 (55%) in r²SCAN+rVV10, 0.35 (39%) in optB88-vdW and 0.16 (18%) in RPBE. On average rev-vdW-DF2 put the 7 from the gas 0.56 eV (77%) too low, the 5 splittings on the surface 0.29 eV (31%) too low and the 3 recombinations 0.28 eV (22%) too high. In rev-vdW-DF2, 29 differences between them of over 0.2 eV (0.87 on average) were 58% off, and 86% had the right sign. So rev-vdW-DF2 missed our pass mark (0.2 eV and 25%, with differences under 50% off and 85% right in sign). RPBE met it. Trends between faces are barely tested. No measured case had a halogen, a precursor or a large ligand, or was on Mo or a silicide.", "A random 162 steps were searched again on PET-MAD alone, about three times as hard and from another seed. In rev-vdW-DF2 its top was over 0.1 eV lower (about 14% of a typical barrier) in 24, and that much higher in 11. Only 10 of the lower ones were converged saddles that lead to the products, and those were at most 0.5 eV lower.", "As a test of the program alone, VASP made r²SCAN+rVV10 single points on the same structures for 1099 steps of smaller fragments without spin. Its barriers differed from our DFT code's by a mean 0.004 eV (0.6% of their mean size), and by at most 0.03."], "outcome": "On the lowest proposed path DFT couldn't converge this step's saddle, so the barrier is only an estimate, which may be too high or too low. The top is no stationary point: DFT relaxed it with its reacting coordinates held where PET-MAD's path was highest, and with springs on any other bond within the adsorbate that was about to part. ", "reaction_energy_eV": {"rev-vdW-DF2": -0.34, "r²SCAN+rVV10": -0.41, "optB88-vdW": -0.32, "RPBE": -0.29, "range": "0.12 eV, 35% of their mean size (0.09 eV without RPBE)", "signs": "agree"}, "in_rev-vdW-DF2": {"apart": {"SiFI*": "Si to 2 Si", "F*": "F to 1 Si", "SiI*": "Si to 1 Ni and 2 Si; I to 1 Si"}, "at_the_top": {"bonds_to_the_slab_Å": {"F1–Si(s)": [1.78], "Si2–Si(s)": [2.39, 2.39], "Si2–Ni(s)": [2.44]}, "own_bonds_Å": {"F1–Si2": 2.07, "Si2–I3": 2.49}, "bader_charge_e": -0.58, "bader_charges_e": {"F1": -0.89, "Si2": 0.69, "I3": -0.38}, "work_function_eV": {"clean": 4.74, "with_it": 4.9}, "d_band_centre_of_the_bonded_atoms_when_clean_eV": -2.67, "largest_move_of_a_slab_atom_Å": 0.23, "wavenumbers_cm-1": "143i 23 41 82 125 155 283 377 427", "structure_Å": "F1 0.00 0.00 1.62; Si2 1.79 1.03 1.44; I3 1.93 1.12 3.92; Si(s) -0.54 -0.32 -0.05; Ni(s) 1.31 0.76 -0.94; Si(s) 3.27 -0.28 0.10; Si(s) 1.39 2.97 0.10"}}, "run_times": ["a search for a fragment's poses with the learned potential PET-MAD (111 atoms): 296 s on 16 vCPUs (AMD EPYC).", "a search for a step's saddles with the learned potential PET-MAD (111 atoms): 1,224 s on 16 vCPUs (AMD EPYC).", "rev-vdW-DF2 search for a saddle and its ends in our DFT code, with the learned potential PET-MAD choosing the steps (111 atoms): 1,179 s on 16 vCPUs (AMD EPYC).", "rev-vdW-DF2 relaxation of a slab in our DFT code (108 atoms): 33 s on 16 vCPUs (AMD EPYC).", "rev-vdW-DF2 single point on a slab in our DFT code, with a search for lower electronic states, 3 runs (108 to 111 atoms): 26 to 305 s each on 16 vCPUs (AMD EPYC).", "r²SCAN+rVV10 single point on a slab in our DFT code, with a search for lower electronic states, 2 runs (108 to 111 atoms): 128 to 225 s each on 16 vCPUs (AMD EPYC).", "optB88-vdW single point on a slab in our DFT code, with a search for lower electronic states, 2 runs (108 to 111 atoms): 47 to 73 s each on 16 vCPUs (AMD EPYC).", "RPBE single point on a slab in our DFT code, with a search for lower electronic states, 2 runs (108 to 111 atoms): 44 to 45 s each on 16 vCPUs (AMD EPYC).", "searches for saddles and their ends with a learned potential, and not DFT (111 atoms): 18 s on one shared H100.", "rev-vdW-DF2 force constants of an adsorbate by finite differences in our DFT code (111 atoms): 249 s on 16 vCPUs (AMD EPYC)."]}